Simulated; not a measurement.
{"formula": "MgPd2Sb2", "space_group": "Pmmn", "property": "relaxed structure and formation energy", "method": {"name": "r²SCAN", "program": "dft", "known_error": "On compounds other than oxides and halides in our tests, it missed measured formation enthalpies by 0.06 eV per atom and volumes by 1.6% on average. Its competing phases and elements may have used any of our builds. Put on one zero, their energies agreed within 0.13 meV per atom in nine of ten, but about one magnetic run in fifty ended in another state."}, "notes": ["The values with spin–orbit coupling rest on a further run, with no atom moved. All the others leave it out.", "The hull is built from a list of measured and predicted phases of these elements, in the same method. Most of those were relaxed by a learned potential and then loosely by DFT, which in a few left the potential's cell as it was.", "In our tests the cohesive energies of 22 transition metals missed by 0.4 eV per atom on average, and a compound carries its elements' errors in proportion.", "The states at the Fermi level are averaged over about 0.1 eV.", "A label such as Pd1 counts that element's sites, in the structure's order.", "The formation energy is relative to hcp Mg, fcc Pd (ferromagnetic in r²SCAN, unlike the real metal; the moments lower that metal by about 10 meV per Pd atom) and rhombohedral Sb.", "Our list of phases has no other structure of this formula, so none was compared."], "structure": {"origin_choice": 2, "cell": {"a": 4.516, "b": 4.649, "c": 9.734}, "sites": [["Mg", "2a", 0.25, 0.25, 0.1718], ["Pd", "2b", 0.25, 0.75, 0.3337], ["Pd", "2b", 0.25, 0.75, 0.9915], ["Sb", "2a", 0.25, 0.25, 0.4882], ["Sb", "2a", 0.25, 0.25, 0.8378]], "relaxed_in": "r²SCAN", "before_relaxation": {"source": "a calculated one from the Alexandria database", "space_group": "Pmmn", "origin_choice": 2, "cell": {"a": 4.606, "b": 4.666, "c": 9.707}, "sites": [["Mg", "2a", 0.25, 0.25, 0.1706], ["Pd", "2b", 0.25, 0.75, 0.3321], ["Pd", "2b", 0.25, 0.75, 0.9969], ["Sb", "2a", 0.25, 0.25, 0.4912], ["Sb", "2a", 0.25, 0.25, 0.8374]]}}, "values": {"formation_energy_eV_per_atom": -0.454, "energy_above_hull_meV_per_atom": 119, "cohesive_energy_eV_per_atom": 3.45, "band_gap_eV": 0.0, "states_at_fermi_level_per_eV_per_atom": 0.5, "unenhanced_sommerfeld_coefficient_mJ_per_K2_per_mol_of_atoms": 1.18, "density_g_per_cm3": 7.81, "volume_Å3_per_atom": 20.44, "magnetic_order": "none", "formation_energy_with_spin_orbit_eV_per_atom": -0.447, "band_gap_with_spin_orbit_eV": 0.0, "states_at_fermi_level_with_spin_orbit_per_eV_per_atom": 0.51, "dimensions_of_bonding": 3, "is_polar": false, "nearest_neighbours_Å": {"Mg–Pd": 2.76, "Pd–Sb": 2.76}, "neighbours": {"Mg": "6 Pd (2 at 2.76, 2 at 2.81 and 2 at 2.91 Å) and 6 Sb (1 at 3.08, 4 at 3.24 and 1 at 3.25 Å)", "Pd1": "6 Sb (2 at 2.77, 2 at 2.81 and 2 at 2.85 Å) and 2 Mg at 2.81 Å", "Pd2": "4 Mg (2 at 2.76 and 2 at 2.91 Å), 4 Sb (2 at 2.76 and 2 at 2.80 Å) and 5 Pd (4 at 3.24 and 1 at 3.33 Å)", "Sb1": "4 Pd (2 at 2.77 and 2 at 2.85 Å), 1 Mg at 3.08 Å and 4 Sb at 3.25 Å", "Sb2": "6 Pd (2 at 2.76, 2 at 2.80 and 2 at 2.81 Å) and 5 Mg (4 at 3.24 and 1 at 3.25 Å)"}, "lowest_mixture_of_other_formulas": [{"formula": "MgPdSb", "space_group": "F-43m", "share_of_atoms": 0.6, "formation_energy_eV_per_atom": -0.668, "structure_is_from": "the Materials Project"}, {"formula": "PdSb", "space_group": "P6_3/mmc", "share_of_atoms": 0.4, "formation_energy_eV_per_atom": -0.429, "structure_is_from": "the Materials Project"}], "energy_above_that_mixture_meV_per_atom": 119}, "notes_on_the_results": {"notes": ["DFT reaches this structure both by itself and after a learned potential has taken the relaxation's first steps. No distortion of lower symmetry was looked for, except any that an order of spins or orbitals brings, so the crystal may be unstable against one.", "No lower state came from starting with parallel or opposed spins."]}, "run_times": {"relaxation_and_ground_state": ["The learned potential PET-MAD, first guess at the structure, which DFT may not use (10 atoms): 11 s on 4 vCPUs (AMD EPYC).", "r²SCAN single point, 12 runs (10 atoms): from 6 s (168 k-points, light settings) to 30 s (168 k-points, spin-polarised, light settings) on 4 vCPUs (AMD EPYC), summing to 3.3 min.", "r²SCAN single point, 2 runs (20 atoms, spin-polarised, light settings): 12 s (84 k-points) and 18 s (96 k-points) on 16 vCPUs (AMD EPYC).", "r²SCAN relaxation, 3 runs (10 atoms): from 15 s (196 k-points, 8 steps) to 19 s (448 k-points, 6 steps) on 16 vCPUs (AMD EPYC), summing to 52 s.", "r²SCAN relaxation (10 atoms, 64 k-points, 7 steps): 21 s on 4 vCPUs (AMD EPYC).", "r²SCAN single point with band energies (10 atoms, 216 k-points, bands at 210 k-points): 14 s on 16 vCPUs (AMD EPYC).", "r²SCAN single point with density of states (10 atoms, 147 k-points, 1,176-point k-mesh for the density of states): 12 s on 16 vCPUs (AMD EPYC).", "r²SCAN+SOC single point with density of states (10 atoms, 147 k-points, 1,176-point k-mesh for the density of states): 39 s on 16 vCPUs (Intel Xeon).", "Together these used 55 vCPU-minutes."]}}